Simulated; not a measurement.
{"formula": "InCl", "space_group": "P2_13", "property": "the gap and the moments in a hybrid functional", "method": {"name": "a hybrid functional, starting from the crystal as relaxed in r²SCAN+rVV10", "program": "dft", "settings": {"hybrid": "PBE0"}, "run_in": "PBE0", "as_run": ["The DFT code calculated the crystal as relaxed in r²SCAN+rVV10, with no atom moved, in PBE0, which has 25% exact exchange at every range, with the rest of exchange and correlation from PBE."], "in_general": "Bands and any moments are made self-consistent in the hybrid from the ground state's magnetic order, with atoms held and without spin–orbit coupling. The less a crystal screens, the more exact exchange it needs. In our tests against 125 nonmagnetic solids' measured gaps, HSE06 was mostly nearer where PBE0 gave under 5 eV, which averaged 0.5 too wide. PBE0 was nearer above. Beyond 6.5 eV both fell short. The DFT code gives the levels and the moments, and our own scripts find the band edges among them."}, "notes": ["The DFT code calculated the crystal as relaxed in r²SCAN+rVV10, with no atom moved, in PBE0, which has 25% exact exchange at every range, with the rest of exchange and correlation from PBE."], "values": {"band_gap_by_PBE0_in_eV": 3.25}, "structure": {"cell": {"a": 12.148}, "sites": [["In", "4a", 0.0337, 0.0337, 0.0337], ["In", "4a", 0.4642, 0.4642, 0.4642], ["In", "12b", 0.0318, 0.7488, 0.7832], ["In", "12b", 0.0287, 0.7517, 0.285], ["Cl", "4a", 0.2068, 0.2068, 0.2068], ["Cl", "4a", 0.8025, 0.8025, 0.8025], ["Cl", "12b", -0.0055, 0.3041, 0.9433], ["Cl", "12b", 0.0156, 0.3054, 0.4393]], "relaxed_in": "r²SCAN+rVV10", "starting_structure": "a measured one from the Crystallography Open Database"}, "notes_on_the_results": {"notes": ["Band gap (PBE0): 3.25 eV, direct, at a point near k = (0.25, 0, 0.19). r²SCAN+rVV10's own gap is 2.24 eV, and its least direct gap is 2.25 eV. Here k is in the reciprocal axes of the conventional cell."]}, "run_times": {"this_calculation": ["PBE0 single point with band energies (64 atoms, 4 k-points, bands at 3 k-points): 2.7 min on 32 vCPUs (AMD EPYC)."]}}